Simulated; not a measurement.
{"formula": "Bi4SiTe7", "space_group": "P-3m1", "property": "infrared spectrum", "method": {"name": "r²SCAN+rVV10, from the harmonic vibrations at Γ and the Born charges, with the response to a field in r²SCAN", "program": "dft", "known_error": "In our tests of r²SCAN on 200 measured infrared and Raman lines of 41 crystals, half of the frequencies were within 1.6% and nine in ten within 7%, soft ones worst, but no intensity was compared with a measurement."}, "notes": ["By symmetry, the optical modes are 5A1g + 5Eg, seen in Raman spectra alone; and 6A2u + 6Eu, seen in infrared spectra alone.", "Only a few kinds of bond are examined in naming a mode's motion, so it may also stretch others.", "The lines are at their harmonic, transverse frequencies, and a negative one is imaginary. Stability away from Γ wasn't calculated. Intensities are areas, averaged over directions and for a mole of the formula as it's written. A relative one has the largest as 100, and is null where symmetry forbids the line. Brackets give the direction of the field that is absorbed. Only the main shares of the kinetic energy are given.", "The remaining notes are on the crystal's structure and ground state.", "Without spin–orbit coupling, the gap in r²SCAN+rVV10 of a compound of Pb, Bi or Po can be far wider than the real one, as it is in PbTe and Bi₂Te₃.", "With spin–orbit coupling a gap in r²SCAN+rVV10 is usually too narrow, so it needn't be nearer the real one than the gap without."], "caution": "Some of these results are doubtful; see the notes after them.", "structure": {"cell": {"a": 4.336, "c": 24.426}, "sites": [["Bi", "2d", "1/3", "2/3", 0.1502], ["Bi", "2d", "1/3", "2/3", 0.4154], ["Si", "1a", 0, 0, 0], ["Te", "1b", 0, 0, 0.5], ["Te", "2c", 0, 0, 0.2217], ["Te", "2d", "1/3", "2/3", 0.6559], ["Te", "2d", "1/3", "2/3", 0.936]], "relaxed_in": "r²SCAN+rVV10", "starting_structure": "a calculated one from the Alexandria database"}, "values": {"infrared_active_lines": 12, "strongest_line_cm-1": null, "its_intensity_km_per_mol": null, "total_intensity_km_per_mol": 11630, "highest_polar_longitudinal_frequency_cm-1": 225, "lines": [{"frequency_cm-1": -17, "symmetry": "Eu (⊥ c)", "relative_intensity": 100, "raman_active": false, "kinetic_energy": "Bi 55%, Si 25%, Te 20%"}, {"frequency_cm-1": 21, "symmetry": "Eu (⊥ c)", "relative_intensity": 48, "raman_active": false, "kinetic_energy": "Te 67%, Bi 30%"}, {"frequency_cm-1": 22, "symmetry": "A2u (∥ c)", "relative_intensity": 0, "raman_active": false, "kinetic_energy": "Te 50%, Bi 48%"}, {"frequency_cm-1": 29, "symmetry": "Eg", "relative_intensity": null, "raman_active": true, "kinetic_energy": "Bi 70%, Te 30%"}, {"frequency_cm-1": 38, "symmetry": "Eg", "relative_intensity": null, "raman_active": true, "kinetic_energy": "Bi 71%, Te 29%"}, {"frequency_cm-1": 43, "symmetry": "A1g", "relative_intensity": null, "raman_active": true, "kinetic_energy": "Bi 55%, Te 45%"}, {"frequency_cm-1": 60, "symmetry": "A1g", "relative_intensity": null, "raman_active": true, "kinetic_energy": "Bi 53%, Te 47%"}, {"frequency_cm-1": 70, "symmetry": "Eu (⊥ c)", "relative_intensity": 17, "raman_active": false, "kinetic_energy": "Te 60%, Si 29%"}, {"frequency_cm-1": 76, "symmetry": "Eu (⊥ c)", "relative_intensity": 8, "raman_active": false, "kinetic_energy": "Te 63%, Bi 31%", "motion": "stretches Bi–Te"}, {"frequency_cm-1": 87, "symmetry": "A2u (∥ c)", "relative_intensity": 3, "raman_active": false, "kinetic_energy": "Te 82%", "motion": "stretches Bi–Te"}, {"frequency_cm-1": 99, "symmetry": "Eg", "relative_intensity": null, "raman_active": true, "kinetic_energy": "Te 75%, Bi 25%", "motion": "stretches Bi–Te"}, {"frequency_cm-1": 104, "symmetry": "Eu (⊥ c)", "relative_intensity": 1, "raman_active": false, "kinetic_energy": "Te 94%"}, {"frequency_cm-1": 105, "symmetry": "Eg", "relative_intensity": null, "raman_active": true, "kinetic_energy": "Te 94%"}, {"frequency_cm-1": 109, "symmetry": "Eg", "relative_intensity": null, "raman_active": true, "kinetic_energy": "Te 72%, Bi 28%", "motion": "stretches Bi–Te"}, {"frequency_cm-1": 116, "symmetry": "A2u (∥ c)", "relative_intensity": 3, "raman_active": false, "kinetic_energy": "Te 97%", "motion": "stretches Bi–Te"}, {"frequency_cm-1": 117, "symmetry": "A1g", "relative_intensity": null, "raman_active": true, "kinetic_energy": "Te 100%"}, {"frequency_cm-1": 121, "symmetry": "Eu (⊥ c)", "relative_intensity": 6, "raman_active": false, "kinetic_energy": "Te 46%, Si 34%, Bi 19%"}, {"frequency_cm-1": 138, "symmetry": "A2u (∥ c)", "relative_intensity": 6, "raman_active": false, "kinetic_energy": "Te 59%, Bi 40%", "motion": "stretches Bi–Te"}, {"frequency_cm-1": 147, "symmetry": "A2u (∥ c)", "relative_intensity": 0, "raman_active": false, "kinetic_energy": "Te 54%, Bi 46%", "motion": "stretches Bi–Te"}, {"frequency_cm-1": 149, "symmetry": "A1g", "relative_intensity": null, "raman_active": true, "kinetic_energy": "Te 55%, Bi 45%", "motion": "stretches Bi–Te"}, {"frequency_cm-1": 150, "symmetry": "A1g", "relative_intensity": null, "raman_active": true, "kinetic_energy": "Te 53%, Bi 47%", "motion": "stretches Bi–Te"}, {"frequency_cm-1": 222, "symmetry": "A2u (∥ c)", "relative_intensity": 4, "raman_active": false, "kinetic_energy": "Si 92%"}]}, "ground_state": {"method": "r²SCAN+rVV10", "program": "dft", "energy_above_hull_meV_per_atom": 76, "magnetic_order": "none"}, "notes_on_the_results": {"notes": ["The mode at 17i cm⁻¹ would give the strongest line if its frequency were real.", "The Born charges, as means over directions and each element's atoms, are 6.32 for Bi, 6.58 for Si and −4.55 for Te. A line's dipole needn't follow from the mean Born charges, since their principal values run from 3.68 to 7.97 for Bi, from 2.67 to 8.54 for Si and from −7.06 to −1.15 for Te.", "The lowest vibration at Γ, at 17i cm⁻¹, is too near zero to tell whether the crystal would distort.", "Spin–orbit coupling closes the gap in r²SCAN+rVV10, so these values, which leave it out, may be far off.", "The remaining notes are on the crystal's structure and ground state.", "Spin–orbit coupling takes the ground state's density of states at the Fermi level from 0.00 to 0.02 per eV per atom."]}, "run_times": {"this_property": ["r²SCAN+rVV10 finite-difference Γ-point phonons with their ground state, 2 runs (12 atoms): 2.2 min (144 k-points) and 5.5 min (441 k-points) on 16 vCPUs (AMD EPYC).", "r²SCAN DFPT permittivity and Born charges with their ground state (12 atoms, 144 k-points, 288-point k-mesh for the density and further k-points of its own for the field's response): 1.7 min on 16 vCPUs (AMD EPYC).", "Together these used 2.5 vCPU-hours."]}}